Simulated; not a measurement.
{"formula": "Y5Zr4Co4", "space_group": "I4/m", "property": "magnetic ground state among collinear orders", "method": {"name": "r²SCAN", "program": "dft", "known_error": "On metals of V to Ni other than oxides and halides in our tests, it told rightly whether a magnet has a net moment or is an antiferromagnet in 82 of 96, made strong magnets' net moments 14% too large on average, and gave moments to 13 of 22 that have no magnetic order. Its competing phases and elements may have used any of our builds. Put on one zero, their energies agreed within 0.13 meV per atom in nine of ten, but about one magnetic run in fifty ended in another state."}, "notes": ["The moments are spins alone, and a site's is that within a sphere whose radius is about 0.4 of its atom's shortest bond.", "A label such as Y1 counts that element's sites, in the structure's order.", "The polarisation is averaged over about 0.1 eV.", "Moments that are too large can reverse the polarisation's sign, as they do in iron.", "r²SCAN puts the magnetic metals Cr, Fe and Co too low in energy beside many of their compounds, so one that has been made can seem unstable, most of all where that element is among its competing phases.", "In our tests r²SCAN made most magnetic metals' net moments too large, a few by over half. A weak moment can be several times too large, and even a large one may not be real."], "caution": "Some of these results are doubtful; see the notes after them.", "structure": {"cell": {"a": 12.932, "c": 3.481}, "sites": [["Y", "2a", 0, 0, 0], ["Y", "8h", 0.2974, 0.3649, 0], ["Zr", "8h", 0.1311, 0.5648, 0], ["Co", "8h", 0.0417, 0.2209, 0]], "relaxed_in": "r²SCAN", "starting_structure": "a calculated one from the Alexandria database"}, "values": {"magnetic_order": "ferromagnetic", "kind_of_order_is_decided_in_this_method": true, "net_moment_μB_per_formula_unit": 3.34, "magnetisation_T": 0.13, "site_moments_μB": {"Y1": -0.14, "Y2": -0.06, "Zr": -0.12, "Co": 1.35}, "spin_polarisation_at_fermi_level_percent": 20, "list_of_orders": [{"order": "parallel spins", "energy_meV_per_magnetic_atom": 0}, {"order": "spins opposed in none of the Co–Co pairs at 3.48 Å, none at 4.11 Å, all at 5.45 Å and all at 5.71 Å", "energy_meV_per_magnetic_atom": 6.1}, {"order": "spins opposed in none of the Co–Co pairs at 3.48 Å, none at 4.11 Å, half at 5.45 Å and half at 5.71 Å", "energy_meV_per_magnetic_atom": 6.4}, {"order": "spins opposed in none of the Co–Co pairs at 3.48 Å, half at 4.11 Å, half at 5.45 Å and none at 5.71 Å", "energy_meV_per_magnetic_atom": 55}, {"order": "spins opposed in all of the Co–Co pairs at 3.48 Å, none at 4.11 Å, half at 5.45 Å and half at 5.71 Å", "energy_meV_per_magnetic_atom": 71}]}, "ground_state": {"method": "r²SCAN", "program": "dft", "energy_above_hull_meV_per_atom": 154}, "notes_on_the_results": {"notes": ["By their coarse meshes of k-points, the list's energies can be several meV off.", "This is the lowest state found from 12 collinear starts. The list's distances and energies, per Co, are from rougher runs with fewer k-points, on the structure relaxed from parallel spins. With the full k-points, and relaxed only where that promised a gain, the best other state lies 8.3 meV per Co higher. The list leaves out further states, from +60 up."]}}